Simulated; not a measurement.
{"formula": "Ti3Pt2Ga", "space_group": "P4/mmm", "property": "altermagnetism and spin splitting", "method": {"name": "r²SCAN", "program": "dft", "known_error": "Its classing of a given order agreed with a second analysis for all 137 antiferromagnets in our tests, so it is as sure as the calculated order and structure."}, "notes": ["The values leave out spin–orbit coupling.", "The remaining notes are on the crystal's structure and ground state.", "r²SCAN can give a metal moments that are too large, or that the real one lacks, and can choose the wrong order."], "caution": "The crystal's structure or ground state is in some doubt; see the notes after the results.", "values": {"is_altermagnet": false, "largest_spin_moment_within_a_sphere_μB": 0.74}, "structure": {"cell": {"a": 2.817, "c": 11.719}, "sites": [["Ti", "1a", 0, 0, 0], ["Ti", "2g", 0, 0, 0.3293], ["Pt", "2h", 0.5, 0.5, 0.1657], ["Ga", "1d", 0.5, 0.5, 0.5]], "relaxed_in": "r²SCAN", "starting_structure": "a calculated one from the Alexandria database"}, "ground_state": {"method": "r²SCAN", "program": "dft", "energy_above_hull_meV_per_atom": 30, "magnetic_order": "antiferromagnetic", "kind_of_order_is_decided_in_this_method": false}, "notes_on_the_results": {"notes": ["In the calculated order, spins are parallel out to 2.82 Å, and opposed in all of the Ti1–Ti2 pairs at 3.86 Å and in none of the Ti1–Ti1 pairs at 3.98 Å. An element's sites are numbered as they come in the structure. The real crystal's pattern can be another.", "It isn't an altermagnet, since a translation takes one spin's atoms to the other's, which makes the two spins' bands the same at every k-point. None of the orders that were searched is one.", "The remaining notes are on the crystal's structure and ground state.", "The magnetic order is undecided, since the lowest states are too close to rank with confidence."]}}